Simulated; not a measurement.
{"formula": "In6WO12", "space_group": "R-3", "property": "point defect", "of": {"defect": "interstitial W"}, "method": {"name": "r²SCAN supercell at one k-point, searched from several starting structures in PBEsol, corrected for its size, and set against HSE06's band edges", "program": "VASP 6.6.1, with our DFT code for the band edges and the permittivity, and pydefect 0.10.1 for the correction", "known_error": "This sort of defect wasn't checked systematically, but donors' levels deeper than 0.1 eV were 0.4 eV from measured ones on average, and anion vacancies' 0.6 eV; formation energies were 0.5 eV off for Schottky and Frenkel pairs, nearly all in halides, and a like calculation of neutral oxygen vacancies was 0.8 eV off."}, "notes": ["Charges from +6 to 0 were calculated, in a supercell of 76 atoms whose images lie 9.5 Å apart. There, at one mean-value k-point, away from Γ, VASP relaxed 41 defect structures with PBEsol, and then, with r²SCAN, the best at each charge that the defect held. A relaxation stops, often at its first step in the second functional, once it is predicted to gain under 4 meV more in the first or 8 meV in the second, and that gain is counted. One that runs out of steps may have up to 50 meV left. The size correction (after Kumagai and Oba) uses a static permittivity of 18 to 45 by axis.", "Each charge's spin was chosen at a k-point that splits degenerate levels, and in PBEsol unless another came close there, so a higher one may be the true one. Only its likeliest places were calculated, so a lower one may have been missed. Only the nearest neighbours are listed, so longer bonds may be left out.", "The remaining notes are on the crystal's structure and ground state.", "The gap in r²SCAN is typically 20 to 30% too narrow, by our tests."], "caution": "Some of these results are doubtful; see the notes after them.", "values": {"stable_charges": null, "transition_levels": null}, "structure": {"cell": {"a": 9.517, "c": 8.951}, "sites": [["In", "18f", 0.0331, 0.2492, 0.6442], ["W", "3a", 0, 0, 0], ["O", "18f", 0.0167, 0.1766, 0.8813], ["O", "18f", 0.0193, 0.2186, 0.3945]], "relaxed_in": "r²SCAN", "starting_structure": "a measured one from the Crystallography Open Database"}, "ground_state": {"method": "r²SCAN", "program": "our DFT code", "energy_above_hull_meV_per_atom": 7, "magnetic_order": "none"}, "notes_on_the_results": {"notes": ["The band edges are HSE06's, by our DFT code, 3.7 eV apart. Aligned by the mean electrostatic potential, HSE06's valence-band top lies 0.75 eV below r²SCAN's, and its conduction-band bottom 0.24 eV above r²SCAN's, whose gap is 2.71 eV with the supercell's settings. These values leave out spin–orbit coupling, which hardly changes the ground state's gap. Unless it is said below, a deep level stays put while those edges move, so its depth changes by that edge's shift.", "The defect's levels aren't settled, since at a charge of +6 the whole cell rearranged. Started from the same rearrangement, the perfect supercell gains nothing that matters in PBEsol, so the rearrangement is the defect's own, and reaches too far for this cell.", "The study goes on without counting those runs of the defect, so none of the numbers below is settled. As the Fermi level rises through the gap, the defect's charge goes from +6 to +4, then +3, then +2, then +1, then 0. (+6/+4) lies 2.43 eV above the valence-band top and 1.27 eV below the conduction-band bottom. It takes more than one electron at once (negative U), and there the charge +5 lies 0.15 eV higher. (+4/+3) lies 3.28 eV above the valence-band top and 0.42 eV below the conduction-band bottom. (+3/+2) lies 3.42 eV above the valence-band top and 0.27 eV below the conduction-band bottom. (+2/+1) isn't settled: at a charge of +1, a further electron may well be held like the one before it, but this method can't show by how much. (+1/0) isn't settled: at a charge of +1, a further electron may well be held like the one before it, but this method can't show by how much. It isn't known whether the defect can turn negative.", "At a charge of +4, it has 6 O at 1.94 to 2.04 Å. At a charge of +3, with one unpaired electron and 76% of the atoms' spin on one W, it has 6 O at 1.99 to 2.12 Å and 1 W at 2.42 Å. At a charge of +2, with two unpaired electrons and 72% of the atoms' spin on one W, it has 6 O at 2.06 to 2.14 Å and 1 W at 2.38 Å. At a charge of +6, it has 6 O at 1.91 to 1.94 Å.", "Formation energy, not settled: −1.32 eV with the Fermi level in mid-gap (−12.42 eV at the valence-band top and 6.51 eV or less at the conduction-band bottom), under the conditions of growth that favour the defect most, with a chemical potential, counted from the element at 0 K, of −2.18 eV for W, in equilibrium with solid In₂O₃ from the Materials Project, solid In₂WO₆ (structure by analogy) and solid W₉O₂₆ (structure by analogy). Under the conditions that favour it least, it costs 3.78 eV more. Where the energy is below zero, the defect would form until it had moved the Fermi level. These energies put the crystal 7 meV per atom above its competing phases of other formulas, which is within the functional's error, so it is taken as level with them, which narrows the chemical potentials' range or fixes them.", "At a charge of +4 the defect can capture a hole from the valence-band top, which frees 2.27 eV. Its luminescence isn't settled, since its levels aren't, so these numbers are only for information. The atoms then move, by 1.8 amu^½ Å in mass-weighted distance, and give 0.87 eV to phonons, so the emission peaks at 1.40 eV. Of that relaxation, 0.31 eV is the correction for the cell's size, mostly for the ions' polarisation beyond it. The motion and its forces are only those within the cell. By the forces that set off that motion, the phonons' mean energy is 66 meV, and so the Huang–Rhys factor is 13. That makes the band 0.56 eV wide at half its height in the cold, and 0.61 eV at 300 K. The two states' parabolas cross 0.56 eV up, which is the classical barrier to capture without light. Any error in HSE06's gap passes into these energies. This capture is at the level (+5/+4), 2.27 eV above the valence-band top and 1.43 eV below the conduction-band bottom. That isn't among the levels above, since the state at a charge of +5 misses being stable by 0.15 eV where it comes nearest. In that state, with one unpaired electron and 59% of the atoms' spin on two W, it has 6 O at 1.94 to 1.98 Å.", "At a charge of +6 at least one starting structure didn't settle, or rearranged the whole cell, and is left out. Where W has a partly filled d or f shell, its levels are less sure, since r²SCAN misplaces such a shell. At a charge of +6 the correction for the cell's size is 2.5 eV. It takes the charge as a point, and hasn't been tested here at so high a charge, so what rests on that state is less sure than usual.", "These further numbers aren't settled. Another state at a charge of +6 isn't counted, since the whole cell rearranged. If it is counted, then by r²SCAN's own states, at +6, +5, +4, +3, +2 and 0, (+6/+4) lies 0.48 eV below the conduction-band bottom. The formation energy in mid-gap is then −2.90 eV, under the conditions of growth that favour the defect most."]}, "run_times": {"this_property": ["Our DFT code, r²SCAN single point (19 atoms, 54 k-points): 5 s on 4 vCPUs (Intel Xeon 6975P-C).", "Our DFT code, HSE06 single point with band energies (19 atoms, 54 k-points, bands at 2 k-points): 58 s on 16 vCPUs (AMD EPYC).", "Our DFT code, r²SCAN single point with band energies (19 atoms, 100 k-points, bands at 4 k-points): 14 s on 4 vCPUs (Intel Xeon Platinum 8488C).", "Our DFT code, r²SCAN DFPT Γ-point phonons, permittivity and Born charges with their ground state (19 atoms, 81 k-points, further k-points of its own for the field's response): 52 s on 16 vCPUs (AMD EPYC).", "pydefect, finite-size charge corrections, 41 runs: 2 to 4 s each on 4 vCPUs, summing to 1.8 min.", "Its runs, timed or not, include those on the perfect crystal, and any on an element, but not those behind its hull of competing phases."]}}